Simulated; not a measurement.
{"formula": "Tb9Sb5O5", "space_group": "P4/n", "property": "relaxed structure and formation energy", "method": {"name": "r²SCAN", "program": "our DFT code", "known_error": "On compounds of trivalent lanthanides with 4f in the core in our tests, it missed measured volumes by 1.5% and five formation enthalpies by 0.1 eV per atom on average. Its competing phases and elements may have used any of our builds. Put on one zero, their energies agreed within 0.13 meV per atom in nine of ten, but about one magnetic run in fifty ended in another state."}, "notes": ["A learned potential took the relaxation's first steps, and DFT finished it. No distortion of lower symmetry was looked for, except any that an order of spins or orbitals brings, so the crystal may be unstable against one.", "The values with spin–orbit coupling rest on a further run, with no atom moved. All the others leave it out. The coupling's change in the states at the Fermi level is from a coarse mesh of k-points, which in our tests left it up to 0.06 per eV per atom off.", "The hull is built from a list of measured and predicted phases of these elements, in the same method. Most of those were relaxed by a learned potential and then loosely by DFT, which in a few left the potential's cell as it was.", "The states at the Fermi level are averaged over about 0.1 eV.", "A label such as Tb1 counts that element's sites, in the structure's order.", "Our list of phases has no other structure of this formula, so none was compared.", "Tb is calculated as trivalent, with its 4f electrons held in the core, so their moment and levels are left out. Its PAW file is pslibrary's, regenerated with an added f projector that was set by agreement with VASP.", "Holding 4f in the core leaves false steps in formation energy from one lanthanide to the next. In our tests against measurement, and relative to La₂O₃, the sesquioxides in plain r²SCAN are bound too weakly by 0.4 eV for each Pr, 0.25 for Nd and 0.1 for Sm, and too strongly by up to 0.1 for Tb to Er and 0.2 for Tm. Gd's and Lu's, with 4f in the valence, are 0.15 and 0.2 too weak on that scale. The steps are smaller in alloys. The energy above the hull mostly cancels these steps. A frozen 4f shell overstates the lanthanides' contraction.", "Its values with spin–orbit coupling are our DFT code's without it, plus the changes that VASP finds in r²SCAN, since our DFT code can't add it with our PAW files that hold 4f electrons in the core."], "structure": {"origin_choice": 2, "cell": {"a": 9.878, "c": 8.888}, "sites": [["Tb", "2c", 0.25, 0.25, 0.172], ["Tb", "8g", 0.0241, 0.1674, 0.5015], ["Tb", "8g", 0.0449, 0.6461, 0.1587], ["Sb", "2c", 0.25, 0.25, 0.8186], ["Sb", "8g", 0.0542, 0.6541, 0.8017], ["O", "2c", 0.25, 0.25, 0.4353], ["O", "8g", 0.0246, 0.6298, 0.413]], "relaxed_in": "r²SCAN", "before_relaxation": {"source": "a measured one from the Crystallography Open Database", "space_group": "P4/n", "origin_choice": 2, "cell": {"a": 9.862, "c": 8.838}, "sites": [["Tb", "2c", 0.25, 0.25, 0.1686], ["Tb", "8g", 0.0225, 0.1688, 0.502], ["Tb", "8g", 0.045, 0.6458, 0.1547], ["Sb", "2c", 0.25, 0.25, 0.8146], ["Sb", "8g", 0.0543, 0.6543, 0.8004], ["O", "2c", 0.25, 0.25, 0.4331], ["O", "8g", 0.0239, 0.6284, 0.4117]]}}, "values": {"formation_energy_eV_per_atom": -2.466, "energy_above_hull_meV_per_atom": 0, "band_gap_eV": 0.0, "states_at_fermi_level_per_eV_per_atom": 0.23, "unenhanced_sommerfeld_coefficient_mJ_per_K2_per_mol_of_atoms": 0.54, "density_g_per_cm3": 8.11, "volume_Å3_per_atom": 22.82, "magnetic_order_without_4f_moments": "none", "formation_energy_with_spin_orbit_eV_per_atom": -2.458, "band_gap_with_spin_orbit_eV": 0.0, "states_at_fermi_level_with_spin_orbit_per_eV_per_atom": 0.23, "dimensions_of_bonding": 3, "is_polar": false, "nearest_neighbours_Å": {"Tb–O": 2.2, "Tb–Sb": 3.1}, "neighbours": {"Tb1": "1 O at 2.34 Å, 5 Sb (1 at 3.14 and 4 at 3.16 Å) and 4 Tb at 3.77 Å", "Tb2": "4 O at 2.20 to 2.45 Å, 4 Sb at 3.31 to 3.70 Å and 7 Tb at 3.34 to 3.87 Å", "Tb3": "1 O at 2.27 Å, 5 Sb at 3.10 to 3.18 Å and 2 Tb at 3.60 and 3.68 Å", "Sb1": "5 Tb (4 at 3.10 and 1 at 3.14 Å) [4 more Tb at 3.69 Å]", "Sb2": "7 Tb at 3.13 to 3.39 Å [1 more Tb at 3.70 Å]", "O1": "5 Tb (1 at 2.34 and 4 at 2.45 Å) [OTb₅ square pyramid]", "O2": "4 Tb at 2.20 to 2.29 Å"}, "lowest_mixture_of_other_formulas": [{"formula": "Tb2O3", "space_group": "Ia-3", "share_of_atoms": 0.439, "formation_energy_eV_per_atom": -3.871, "structure_is_from": "the Materials Project"}, {"formula": "TbSb", "space_group": "Fm-3m", "share_of_atoms": 0.421, "formation_energy_eV_per_atom": -1.407, "structure_is_from": "the Materials Project"}, {"formula": "Tb5Sb3", "space_group": "P6_3/mcm", "share_of_atoms": 0.14, "formation_energy_eV_per_atom": -1.112, "structure_is_from": "the Materials Project"}], "energy_above_that_mixture_meV_per_atom": -20}, "measured": ["Measured at an unlisted temperature: a = 9.862 Å and c = 8.838 Å (Nuss and Jansen, Zeitschrift für Kristallographie - New Crystal Structures 224, 11, 2009; COD 8103010). The relaxed volume is 0.9% larger. In the measured cell, the relaxed fractional coordinates put every atom within 0.04 Å of its measured place.", "Measured: volume 22.62 Å³/atom (296 K, diffraction)."], "notes_on_the_results": {"notes": ["Through its 1 O, Tb1 shares corners with 4 Tb (Tb–O–Tb 104°). Through its 4 O, Tb2 shares edges with 3 Tb, and corners with 7 Tb (Tb–O–Tb 104 to 152°). Through its 1 O, Tb3 shares corners with 3 Tb (Tb–O–Tb 107 to 116°). That count leaves out Sb.", "The formation energy is relative to hcp Tb (taken without spin, though weak 5d moments would lower that metal by about 20 meV per atom in r²SCAN with 4f frozen), rhombohedral Sb and O₂ molecules.", "The relaxed crystal is itself among the listed phases, one from the Materials Project, and the Materials Project or the COD lists a sample in its space group.", "No lower state came from starting with parallel spins.", "It has no gap, as the valence and conduction bands overlap, by at least 0.28 eV.", "In VASP's r²SCAN it has no gap with spin–orbit coupling, as the valence and conduction bands overlap by at least 0.27 eV. Without it there is none, as they overlap by at least 0.28 eV. The two overlaps come from different k-points, so a change in them needn't all be the coupling's."]}, "run_times": {"relaxation_and_ground_state": ["The learned potential PET-OMat, first guess at the structure, which DFT may not use (38 atoms): 9 s on 4 vCPUs (Intel Xeon).", "Our DFT code, r²SCAN single point, 5 runs (38 atoms): from 8 s (36 k-points, light settings) to 21 s (108 k-points) on 16 vCPUs (AMD EPYC), summing to 85 s.", "Our DFT code, r²SCAN relaxation (38 atoms, 54 k-points, 5 steps): 26 s on 16 vCPUs (AMD EPYC).", "Our DFT code, r²SCAN single point with band energies, 3 runs (38 atoms, 54 k-points): from 24 s (bands at 28 k-points) to 62 s (bands at 62 k-points) on 16 vCPUs (AMD EPYC), summing to 2.1 min."]}}